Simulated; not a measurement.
{"formula": "Ba3Cu2O5", "space_group": "Immm", "property": "Bader charges", "method": {"name": "r²SCAN, with Bader's analysis of the density", "program": "our DFT code", "known_error": "In our tests on over 100 crystals, our DFT code's and VASP's mean charges of an element differed by 0.01 e in the median, and by about 0.3 e at most, in perchlorates, where our DFT code's match a calculation with all the electrons."}, "notes": ["Sites are numbered by element in the order of the structure's list, and are given only where an element's atoms differ by 0.05 e or more.", "A Bader charge is not an oxidation state: in a salt it's usually smaller, and in an alloy it also counts how the atoms share the space.", "Our own script averages the atoms' charges, and gives any maximum of the density on a bond between two like atoms of a non-metal or metalloid to those atoms.", "The remaining notes are on the crystal's structure and ground state.", "r²SCAN can choose the wrong magnetic order, or give one to a crystal that really has none."], "caution": "The crystal's structure or ground state is in some doubt; see the notes after the results.", "values": {"mean_charges_e": {"Ba": 1.51, "Cu": 0.95, "O": -1.29}, "charges_of_unlike_sites_e": {"O1": -1.28, "O2": -1.33, "O3": -1.25}, "mean_basin_volumes_Å3": {"Ba": 23.0, "Cu": 12.8, "O": 13.5}}, "structure": {"cell": {"a": 3.806, "b": 4.063, "c": 21.002}, "sites": [["Ba", "2a", 0, 0, 0], ["Ba", "4i", 0, 0, 0.1845], ["Cu", "4i", 0, 0, 0.4065], ["O", "2c", 0.5, 0.5, 0], ["O", "4i", 0, 0, 0.3147], ["O", "4j", 0.5, 0, 0.095]], "relaxed_in": "r²SCAN", "starting_structure": "a calculated one, made by putting other elements into a structure from the Materials Project or the Crystallography Open Database and relaxing it with the learned potential PET-OMat"}, "ground_state": {"method": "r²SCAN", "program": "our DFT code", "energy_above_hull_meV_per_atom": 26, "magnetic_order": "antiferromagnetic"}, "notes_on_the_results": {"notes": ["The remaining notes are on the crystal's structure and ground state.", "Without a U, the gap in r²SCAN of a compound with moments on an open d shell can be several times too narrow."]}, "run_times": {"this_property": ["Our DFT code, r²SCAN single point with Bader charges (20 atoms, 135 k-points, spin-polarised): 42 s on 16 vCPUs (AMD EPYC)."]}}